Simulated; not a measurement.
{"material": "amorphous Si₉₄Al₆ oxynitride with 87% N", "family": "silicate glasses and oxynitrides", "design": {"base": "Si", "second": "Al", "second_percent": 6, "third": null, "third_percent": 0, "fourth": null, "fourth_percent": 0, "nitrogen": 87}, "nominal_atomic_percent": {"Al": 2.53, "N": 50.33, "O": 7.52, "Si": 39.62}, "method": "One cell of this glass, which learned potentials quenched from the melt and DFT then relaxed. One cell's values scatter about the glass's. Springs kept the hot anions from pairing. So fast a quench leaves more disorder than a real glass has, and the composition may really crystallise or unmix. VASP then calculated the cells in r²SCAN+rVV10 at one k-point, without spin. A cell counts as relaxed if no force is over 0.15 eV/Å. A learned potential proposes how the ions follow a strain or a field, and directions in which it slides are pinned. That can leave one cell's modulus a fifth too high. The moduli are Voigt's averages, an upper bound. Neighbours are counted within 1.32 times the cation's usual distance to its three nearest anions, and their means are over the cations. The mean bond length averages each kind of bond's median. The formation energy is from the elements' crystals and molecules, whose runs had their own cutoff and k-meshes, with no correction. The electrons' responses are plain r²SCAN's. The spectrum is of independent electrons on a finer mesh, with the empty bands raised by HSE06's shift. Tauc's line is fitted where α is 30,000 to 200,000 per cm, and no gap is given where it ends well below the cells' lowest transitions. The index is at 633 nm, from ε∞ in a finite field, with that spectrum's dispersion.", "check_against_measurements": {"summary": "Against measurements on dense films and bulk glasses of oxides and oxynitrides, this method's mean error, and its root-mean-square error in a change, were: density 1% low and 5% (45 cases); Young's modulus 18% low and 21% (29 cases); index 1% high and 3% (34 cases); dielectric constant κ 3% low and 37% (76 cases); Tauc gap 13% low and 23% (31 cases, and 1 with no value). Over amorphous materials of all sorts, they were 1% high and 2% for 50 bond lengths, and 1% high and 13% for 53 coordination numbers. No formation energy or thermal conductivity was compared.", "properties": {"density": {"bar": "met", "least_change_taken_as_resolved": "12%"}, "Young's modulus": {"bar": "missed, with an error in a change of 21% (23% among films), against a bar of 11% and 64% for predicting no change", "least_change_taken_as_resolved": "26%"}, "refractive index": {"bar": "missed, with an error in a change of 4.1% among films, against a bar of 3.5% and 19% for predicting no change", "least_change_taken_as_resolved": "7%"}, "dielectric constant κ": {"bar": "missed, with an error in a change of 37% (45% among films), against a bar of 15% and 90% for predicting no change", "least_change_taken_as_resolved": "45%"}, "Tauc gap": {"bar": "missed, with an error in a change of 23%, against a bar of 9% and 39% for predicting no change", "least_change_taken_as_resolved": "26%"}, "mean bond length": {"bar": "missed, with an error in a change of 2.7% among films, against a bar of 2% and 22% for predicting no change", "least_change_taken_as_resolved": "4%"}, "mean coordination number": {"bar": "missed, with an error in a change of 13% (15% among films), against a bar of 10% and 69% for predicting no change", "least_change_taken_as_resolved": "17%"}}}, "atoms_in_the_cell": {"Al": 2, "N": 50, "O": 8, "Si": 40}, "density_g_per_cm3": 2.963, "youngs_modulus_gpa": 231.045, "mean_coordination": 4.024, "mean_bond_length_angstrom": 1.737, "formation_energy_ev_per_atom": -1.317, "static_dielectric_constant": 7.937, "refractive_index": 1.96, "tauc_gap_ev": 4.972, "bulk_modulus_gpa": 151.136, "shear_modulus_gpa": 92.773, "electronic_dielectric_constant": 3.744, "hse06_gap_between_levels_at_gamma_ev": 4.662, "failures": [], "structure_from_the_learned_potential": {"cubic_cell_side_angstrom": 10.422, "positions_angstrom": {"Al": [[2.991, 1.409, 2.248], [6.326, 5.517, 4.464]], "N": [[9.616, 5.051, 9.81], [2.045, 4.035, 9.297], [7.971, 5.924, 1.778], [4.253, 3.87, 0.52], [1.058, 2.966, 4.92], [3.463, 6.539, 4.507], [2.728, 4.819, 6.699], [2.76, 6.163, 0.697], [7.555, 5.223, 7.967], [6.931, 4.1, 0.025], [4.879, 1.167, 4.999], [8.611, 2.492, 9.181], [6.4, 3.215, 6.247], [3.689, 0.263, 1.05], [0.095, 4.357, 7.243], [3.196, 0.352, 9.0], [4.304, 8.048, 2.303], [0.207, 9.615, 2.23], [4.594, 2.284, 2.637], [0.864, 9.339, 7.943], [1.299, 7.903, 6.001], [0.77, 1.549, 2.441], [5.962, 10.365, 2.629], [7.931, 4.696, 4.376], [3.75, 2.338, 7.146], [8.904, 1.983, 5.512], [7.336, 10.013, 5.786], [0.327, 0.61, 9.975], [8.013, 7.379, 9.689], [1.144, 6.625, 8.799], [6.8, 8.127, 7.255], [5.57, 9.369, 0.025], [2.738, 0.075, 3.585], [9.317, 7.112, 3.454], [5.683, 6.672, 0.391], [4.937, 4.224, 8.457], [10.14, 4.242, 2.598], [5.824, 1.663, 9.905], [2.408, 3.651, 2.116], [8.112, 0.163, 8.616], [6.512, 7.351, 4.102], [7.557, 8.544, 1.605], [2.935, 10.256, 6.352], [7.156, 1.98, 3.884], [8.384, 0.775, 0.988], [0.474, 0.136, 5.141], [4.829, 8.936, 5.002], [5.227, 5.243, 2.483], [5.471, 5.732, 6.103], [0.08, 7.163, 0.909]], "O": [[1.481, 7.654, 3.26], [5.437, 0.09, 7.682], [9.383, 7.287, 7.343], [4.222, 3.863, 4.786], [1.003, 5.543, 4.828], [2.014, 8.734, 10.306], [0.251, 1.499, 7.401], [8.481, 10.17, 3.498]], "Si": [[6.677, 8.066, 0.142], [1.037, 0.112, 3.48], [1.764, 6.949, 4.68], [0.532, 7.66, 7.569], [3.852, 0.657, 7.492], [6.129, 4.637, 7.248], [1.383, 9.607, 6.313], [9.072, 5.276, 3.195], [5.661, 1.391, 3.478], [0.095, 7.914, 2.456], [1.644, 10.012, 9.34], [6.473, 5.32, 1.109], [3.289, 3.823, 8.0], [4.59, 0.363, 10.036], [4.793, 9.569, 1.639], [7.913, 6.972, 7.987], [0.899, 3.234, 3.085], [5.461, 3.385, 9.881], [7.588, 10.179, 2.127], [4.285, 6.616, 1.362], [8.257, 4.171, 9.258], [0.595, 4.946, 8.697], [7.548, 1.282, 9.891], [2.646, 4.403, 0.443], [9.109, 6.427, 0.278], [1.147, 4.381, 5.981], [4.8, 2.635, 5.802], [4.62, 7.686, 3.925], [0.129, 1.746, 5.756], [6.43, 8.539, 5.561], [8.033, 0.718, 4.729], [10.18, 0.575, 1.206], [7.773, 7.424, 2.826], [4.197, 3.797, 2.265], [3.915, 5.31, 5.6], [9.663, 1.188, 8.645], [7.687, 3.132, 5.046], [3.78, 10.313, 4.903], [1.539, 7.19, 10.375], [7.005, 9.925, 7.49]]}}, "structure_relaxed_by_dft": {"cubic_cell_side_angstrom": 10.398, "positions_angstrom": {"Al": [[2.961, 1.386, 2.245], [6.284, 5.485, 4.418]], "N": [[9.598, 5.033, 9.795], [2.041, 4.017, 9.278], [7.962, 5.909, 1.774], [4.256, 3.868, 0.525], [1.067, 2.962, 4.903], [3.446, 6.517, 4.484], [2.715, 4.819, 6.688], [2.76, 6.156, 0.68], [7.545, 5.205, 7.948], [6.926, 4.086, 0.026], [4.863, 1.159, 4.989], [8.598, 2.484, 9.148], [6.382, 3.214, 6.228], [3.68, 0.273, 1.035], [0.088, 4.34, 7.226], [3.176, 0.361, 8.977], [4.289, 8.033, 2.294], [0.195, 9.602, 2.22], [4.555, 2.267, 2.643], [0.85, 9.315, 7.93], [1.294, 7.881, 5.986], [0.804, 1.548, 2.436], [5.947, 10.338, 2.618], [7.906, 4.687, 4.361], [3.731, 2.337, 7.128], [8.887, 1.981, 5.495], [7.313, 9.981, 5.774], [0.324, 0.617, 9.953], [8.002, 7.355, 9.669], [1.146, 6.608, 8.78], [6.789, 8.097, 7.245], [5.554, 9.344, 0.016], [2.738, 0.044, 3.576], [9.304, 7.096, 3.452], [5.677, 6.649, 0.394], [4.924, 4.228, 8.434], [10.103, 4.213, 2.573], [5.81, 1.665, 9.875], [2.401, 3.693, 2.118], [8.088, 0.164, 8.592], [6.497, 7.339, 4.084], [7.545, 8.527, 1.597], [2.919, 10.227, 6.341], [7.138, 1.973, 3.869], [8.365, 0.784, 0.993], [0.465, 0.134, 5.126], [4.813, 8.9, 5.005], [5.23, 5.224, 2.498], [5.46, 5.734, 6.08], [0.088, 7.145, 0.914]], "O": [[1.486, 7.655, 3.25], [5.415, 0.083, 7.674], [9.363, 7.252, 7.315], [4.211, 3.856, 4.781], [0.984, 5.529, 4.808], [2.011, 8.727, 10.286], [0.266, 1.489, 7.385], [8.459, 10.129, 3.5]], "Si": [[6.667, 8.044, 0.141], [1.038, 0.097, 3.474], [1.756, 6.933, 4.663], [0.531, 7.636, 7.552], [3.834, 0.658, 7.474], [6.116, 4.639, 7.224], [1.368, 9.585, 6.302], [9.054, 5.261, 3.189], [5.642, 1.383, 3.466], [0.094, 7.905, 2.451], [1.634, 10.002, 9.322], [6.467, 5.299, 1.111], [3.278, 3.817, 7.979], [4.581, 0.362, 9.998], [4.774, 9.551, 1.631], [7.897, 6.946, 7.974], [0.907, 3.242, 3.083], [5.455, 3.383, 9.85], [7.572, 10.157, 2.122], [4.275, 6.604, 1.356], [8.249, 4.154, 9.232], [0.591, 4.93, 8.682], [7.528, 1.287, 9.874], [2.646, 4.401, 0.443], [9.095, 6.411, 0.282], [1.143, 4.373, 5.966], [4.788, 2.624, 5.79], [4.605, 7.668, 3.912], [0.134, 1.745, 5.743], [6.413, 8.502, 5.552], [8.015, 0.712, 4.723], [10.161, 0.587, 1.206], [7.761, 7.415, 2.82], [4.182, 3.781, 2.266], [3.901, 5.307, 5.593], [9.64, 1.174, 8.619], [7.67, 3.126, 5.031], [3.771, 10.276, 4.9], [1.539, 7.184, 10.35], [6.982, 9.894, 7.477]]}}, "run_times": ["melt and quench on the learned potential PET-MAD-S 1.6 (with VASP's single points, to correct its pressure), 6 runs (97 to 102 atoms): 6,447 to 7,448 s each on 4 vCPUs (AMD EPYC).", "r²SCAN+rVV10 relaxation in VASP, 6 runs (97 to 102 atoms): 280 to 418 s each on 16 vCPUs (AMD EPYC, Intel Xeon).", "r²SCAN response to a field in VASP, 4 runs (100 to 102 atoms): 617 to 903 s each on 16 vCPUs (AMD EPYC, Intel Xeon).", "r²SCAN+rVV10 force constants in VASP, 4 runs (100 to 102 atoms): 332 to 670 s each on 16 vCPUs (AMD EPYC, Intel Xeon).", "r²SCAN+rVV10 elastic constants in VASP, 6 runs (97 to 102 atoms): 542 to 1,172 s each on 16 vCPUs (AMD EPYC, Intel Xeon).", "HSE06 levels in VASP, 4 runs (100 to 102 atoms): 98 to 164 s each on 16 vCPUs (AMD EPYC, Intel Xeon).", "r²SCAN optical spectrum in VASP, 4 runs (100 to 102 atoms): 408 to 582 s each on 16 vCPUs (AMD EPYC, Intel Xeon)."]}